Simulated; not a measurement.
{"material": "amorphous Sc₀.₇Y₀.₃O₁.₅ on GaN", "family": "amorphous insulators on GaN and silicon carbide", "design": {"channel": "GaN", "host": "Sc", "guest": "Y", "share": 0.3, "nitrogen": 0}, "what": "one periodic stack of partly crystallised Sc₀.₇Y₀.₃O₁.₅ and GaN(0001), with two interfaces", "formula": "Ga120Sc31Y13H18N120O75", "method": "Quenched from the melt with the learned potential PET-MAD, and partly relaxed in r²SCAN with the channel's inner planes held. The barriers use this stack's line-up, HSE06 edges for the channel, and dielectric-dependent PBE0 edges for the vibrating glass. The channel is two mirrored halves, whose backs are capped with hydrogen and face each other across a gap.", "check_against_measurements": {"summary": "Barriers for holes were compared with 18 photoemission values from three groups, mostly of simple oxides on GaN. A change of insulator within one group's values was 0.63 eV off, against 1.03 eV for predicting no change, but among the metal oxides alone it was hardly better than predicting no change. Barriers for electrons failed the same check (1.6 eV off, no better than no change), and oxynitrides, the interface's own dipole and the other properties are unchecked.", "properties": {"barrier for holes": {"bar": "missed, with an error in a change of 0.63 eV, where 0.5 was allowed and predicting no change gives 1.03", "least_change_taken_as_resolved": "0.65 eV"}}, "failed": {"barrier for electrons": "an error in a change of 1.63 eV, against a bar of 0.50 and 1.60 for predicting no change"}}, "known_limit": "Against 12 measured cases on GaN and SiC, ten of this method's conduction edges were within about 0.8 eV, as often high as low. MgO's was about 3 eV too low, and that of an oxide of Al and Ti 1.5 eV too high. So a change in the barrier for electrons between insulators was no better than predicting none.", "caveats": ["By our own rule, a cell is partly crystallised if its cations' strongest Bragg peak is over half a perfect crystal's. Glassy ones have 0.15 to 0.4 of it, and some lie between.", "The hybrid's gaps of these glasses can miss those of real films by about 2 eV either way. Silica's is 9.9 eV against a measured 8.9 (Afanas'ev and Stesmans, 2000), and MgO's barriers on GaN are 2.3 eV for holes and 0.1 for electrons, against a measured 1.2 and 2.8 (Supardan and colleagues, 2019)."], "quench_ps": 13.8, "partly_crystallised": true, "strongest_bragg_peak_of_the_cations": 0.532, "barriers_ev": {"electrons": 1.222, "holes": 1.448}, "r2scan_gap_at_one_k_point_ev": 2.427, "largest_force_left_ev_angstrom": 0.08, "structure_from_learned_potential": {"lattice_angstrom": [[9.567, 5.524, 0.0], [-9.567, 5.524, 0.0], [0.0, 0.0, 47.159]], "sites_fractional": [["Ga", 0.9981, 0.4973, 0.5938], ["Ga", 0.1702, 0.8381, 0.5927], ["Ga", 0.9962, 0.0007, 0.5965], ["Ga", 0.165, 0.3348, 0.5969], ["Ga", 0.3318, 0.668, 0.5952], ["Ga", 0.3334, 0.1689, 0.5965], ["Ga", 0.4962, 0.4997, 0.5949], ["Ga", 0.6645, 0.8379, 0.5941], ["Ga", 0.499, 0.0023, 0.595], ["Ga", 0.6647, 0.3348, 0.5953], ["Ga", 0.8311, 0.6681, 0.5915], ["Ga", 0.8321, 0.1676, 0.5963], ["N", 0.1653, 0.6668, 0.581], ["N", 0.3358, 0.0059, 0.5809], ["N", 0.1658, 0.1679, 0.5828], ["N", 0.3302, 0.4998, 0.5817], ["N", 0.4974, 0.8354, 0.5811], ["N", 0.4979, 0.3347, 0.5816], ["N", 0.6619, 0.6683, 0.5811], ["N", 0.8317, 0.0023, 0.5814], ["N", 0.6668, 0.1681, 0.5817], ["N", 0.8312, 0.4993, 0.5807], ["N", 0.0007, 0.8374, 0.5809], ["N", 0.9987, 0.3307, 0.5817], ["Ga", 0.1669, 0.6663, 0.5397], ["Ga", 0.3345, 0.0016, 0.5397], ["Ga", 0.1666, 0.1668, 0.5409], ["Ga", 0.3327, 0.4995, 0.5403], ["Ga", 0.4995, 0.8335, 0.5399], ["Ga", 0.4995, 0.333, 0.5402], ["Ga", 0.6653, 0.6666, 0.5396], ["Ga", 0.8335, 0.0007, 0.5401], ["Ga", 0.6671, 0.1666, 0.5403], ["Ga", 0.8328, 0.4989, 0.5395], ["Ga", 0.0006, 0.8349, 0.5396], ["Ga", 0.0002, 0.3322, 0.5402], ["N", 0.0, 0.5, 0.5263], ["N", 0.1667, 0.8333, 0.5263], ["N", 0.0, 0.0, 0.5263], ["N", 0.1667, 0.3333, 0.5263], ["N", 0.3333, 0.6667, 0.5263], ["N", 0.3333, 0.1667, 0.5263], ["N", 0.5, 0.5, 0.5263], ["N", 0.6667, 0.8333, 0.5263], ["N", 0.5, 0.0, 0.5263], ["N", 0.6667, 0.3333, 0.5263], ["N", 0.8333, 0.6667, 0.5263], ["N", 0.8333, 0.1667, 0.5263], ["Ga", 0.0, 0.5, 0.4848], ["Ga", 0.1667, 0.8333, 0.4848], ["Ga", 0.0, 0.0, 0.4848], ["Ga", 0.1667, 0.3333, 0.4848], ["Ga", 0.3333, 0.6667, 0.4848], ["Ga", 0.3333, 0.1667, 0.4848], ["Ga", 0.5, 0.5, 0.4848], ["Ga", 0.6667, 0.8333, 0.4848], ["Ga", 0.5, 0.0, 0.4848], ["Ga", 0.6667, 0.3333, 0.4848], ["Ga", 0.8333, 0.6667, 0.4848], ["Ga", 0.8333, 0.1667, 0.4848], ["N", 0.1667, 0.6667, 0.4712], ["N", 0.3333, 1.0, 0.4712], ["N", 0.1667, 0.1667, 0.4712], ["N", 0.3333, 0.5, 0.4712], ["N", 0.5, 0.8333, 0.4712], ["N", 0.5, 0.3333, 0.4712], ["N", 0.6667, 0.6667, 0.4712], ["N", 0.8333, 1.0, 0.4712], ["N", 0.6667, 0.1667, 0.4712], ["N", 0.8333, 0.5, 0.4712], ["N", 0.0, 0.8333, 0.4712], ["N", 1.0, 0.3333, 0.4712], ["Ga", 0.1667, 0.6667, 0.4297], ["Ga", 0.3333, 1.0, 0.4297], ["Ga", 0.1667, 0.1667, 0.4297], ["Ga", 0.3333, 0.5, 0.4297], ["Ga", 0.5, 0.8333, 0.4297], ["Ga", 0.5, 0.3333, 0.4297], ["Ga", 0.6667, 0.6667, 0.4297], ["Ga", 0.8333, 1.0, 0.4297], ["Ga", 0.6667, 0.1667, 0.4297], ["Ga", 0.8333, 0.5, 0.4297], ["Ga", 0.0, 0.8333, 0.4297], ["Ga", 1.0, 0.3333, 0.4297], ["N", 0.0, 0.5, 0.4162], ["N", 0.1667, 0.8333, 0.4162], ["N", 0.0, 0.0, 0.4162], ["N", 0.1667, 0.3333, 0.4162], ["N", 0.3333, 0.6667, 0.4162], ["N", 0.3333, 0.1667, 0.4162], ["N", 0.5, 0.5, 0.4162], ["N", 0.6667, 0.8333, 0.4162], ["N", 0.5, 0.0, 0.4162], ["N", 0.6667, 0.3333, 0.4162], ["N", 0.8333, 0.6667, 0.4162], ["N", 0.8333, 0.1667, 0.4162], ["Ga", 0.0, 0.5, 0.3747], ["Ga", 0.1667, 0.8333, 0.3747], ["Ga", 0.0, 0.0, 0.3747], ["Ga", 0.1667, 0.3333, 0.3747], ["Ga", 0.3333, 0.6667, 0.3747], ["Ga", 0.3333, 0.1667, 0.3747], ["Ga", 0.5, 0.5, 0.3747], ["Ga", 0.6667, 0.8333, 0.3747], ["Ga", 0.5, 0.0, 0.3747], ["Ga", 0.6667, 0.3333, 0.3747], ["Ga", 0.8333, 0.6667, 0.3747], ["Ga", 0.8333, 0.1667, 0.3747], ["N", 0.1667, 0.6667, 0.3611], ["N", 0.3333, 1.0, 0.3611], ["N", 0.1667, 0.1667, 0.3611], ["N", 0.3333, 0.5, 0.3611], ["N", 0.5, 0.8333, 0.3611], ["N", 0.5, 0.3333, 0.3611], ["N", 0.6667, 0.6667, 0.3611], ["N", 0.8333, 1.0, 0.3611], ["N", 0.6667, 0.1667, 0.3611], ["N", 0.8333, 0.5, 0.3611], ["N", 0.0, 0.8333, 0.3611], ["N", 1.0, 0.3333, 0.3611], ["H", 0.3333, 1.0, 0.3395], ["H", 0.1667, 0.1667, 0.3395], ["H", 0.3333, 0.5, 0.3395], ["H", 0.5, 0.8333, 0.3395], ["H", 0.6667, 0.6667, 0.3395], ["H", 0.6667, 0.1667, 0.3395], ["H", 0.8333, 0.5, 0.3395], ["H", 0.0, 0.8333, 0.3395], ["H", 1.0, 0.3333, 0.3395], ["Ga", 0.0036, 0.4974, 0.9989], ["Ga", 0.1736, 0.8335, 0.9999], ["Ga", 0.0093, 0.9999, 0.9999], ["Ga", 0.1684, 0.3297, 0.9989], ["Ga", 0.3384, 0.6652, 0.9992], ["Ga", 0.3374, 0.1668, 0.998], ["Ga", 0.4985, 0.4952, 0.0019], ["Ga", 0.6682, 0.8293, 0.0], ["Ga", 0.5071, 0.0015, 0.0006], ["Ga", 0.671, 0.3419, 0.0008], ["Ga", 0.8462, 0.6704, 0.0016], ["Ga", 0.837, 0.1662, 0.0005], ["N", 0.1712, 0.6653, 0.0129], ["N", 0.3389, 0.0011, 0.0132], ["N", 0.1719, 0.1671, 0.0133], ["N", 0.332, 0.4977, 0.0137], ["N", 0.5032, 0.8319, 0.0135], ["N", 0.4998, 0.3299, 0.0144], ["N", 0.6713, 0.6643, 0.0133], ["N", 0.8375, 0.9977, 0.0127], ["N", 0.6726, 0.1714, 0.0135], ["N", 0.8417, 0.5022, 0.0144], ["N", 0.0101, 0.8372, 0.0146], ["N", 0.0035, 0.3312, 0.0135], ["Ga", 0.1671, 0.6664, 0.0545], ["Ga", 0.3338, 0.0005, 0.0546], ["Ga", 0.1679, 0.1673, 0.0546], ["Ga", 0.3324, 0.4996, 0.055], ["Ga", 0.5, 0.8329, 0.0549], ["Ga", 0.4993, 0.3319, 0.0553], ["Ga", 0.6674, 0.6665, 0.055], ["Ga", 0.8341, 0.9998, 0.0546], ["Ga", 0.6675, 0.1675, 0.0549], ["Ga", 0.8348, 0.5001, 0.0553], ["Ga", 0.0018, 0.8344, 0.0555], ["Ga", 0.0008, 0.3335, 0.0548], ["N", 0.0, 0.5, 0.0686], ["N", 0.1667, 0.8333, 0.0686], ["N", 0.0, 0.0, 0.0686], ["N", 0.1667, 0.3333, 0.0686], ["N", 0.3333, 0.6667, 0.0686], ["N", 0.3333, 0.1667, 0.0686], ["N", 0.5, 0.5, 0.0686], ["N", 0.6667, 0.8333, 0.0686], ["N", 0.5, 0.0, 0.0686], ["N", 0.6667, 0.3333, 0.0686], ["N", 0.8333, 0.6667, 0.0686], ["N", 0.8333, 0.1667, 0.0686], ["Ga", 0.0, 0.5, 0.1101], ["Ga", 0.1667, 0.8333, 0.1101], ["Ga", 0.0, 0.0, 0.1101], ["Ga", 0.1667, 0.3333, 0.1101], ["Ga", 0.3333, 0.6667, 0.1101], ["Ga", 0.3333, 0.1667, 0.1101], ["Ga", 0.5, 0.5, 0.1101], ["Ga", 0.6667, 0.8333, 0.1101], ["Ga", 0.5, 0.0, 0.1101], ["Ga", 0.6667, 0.3333, 0.1101], ["Ga", 0.8333, 0.6667, 0.1101], ["Ga", 0.8333, 0.1667, 0.1101], ["N", 0.1667, 0.6667, 0.1237], ["N", 0.3333, 1.0, 0.1237], ["N", 0.1667, 0.1667, 0.1237], ["N", 0.3333, 0.5, 0.1237], ["N", 0.5, 0.8333, 0.1237], ["N", 0.5, 0.3333, 0.1237], ["N", 0.6667, 0.6667, 0.1237], ["N", 0.8333, 1.0, 0.1237], ["N", 0.6667, 0.1667, 0.1237], ["N", 0.8333, 0.5, 0.1237], ["N", 0.0, 0.8333, 0.1237], ["N", 1.0, 0.3333, 0.1237], ["Ga", 0.1667, 0.6667, 0.1652], ["Ga", 0.3333, 1.0, 0.1652], ["Ga", 0.1667, 0.1667, 0.1652], ["Ga", 0.3333, 0.5, 0.1652], ["Ga", 0.5, 0.8333, 0.1652], ["Ga", 0.5, 0.3333, 0.1652], ["Ga", 0.6667, 0.6667, 0.1652], ["Ga", 0.8333, 1.0, 0.1652], ["Ga", 0.6667, 0.1667, 0.1652], ["Ga", 0.8333, 0.5, 0.1652], ["Ga", 0.0, 0.8333, 0.1652], ["Ga", 1.0, 0.3333, 0.1652], ["N", 0.0, 0.5, 0.1788], ["N", 0.1667, 0.8333, 0.1788], ["N", 0.0, 0.0, 0.1788], ["N", 0.1667, 0.3333, 0.1788], ["N", 0.3333, 0.6667, 0.1788], ["N", 0.3333, 0.1667, 0.1788], ["N", 0.5, 0.5, 0.1788], ["N", 0.6667, 0.8333, 0.1788], ["N", 0.5, 0.0, 0.1788], ["N", 0.6667, 0.3333, 0.1788], ["N", 0.8333, 0.6667, 0.1788], ["N", 0.8333, 0.1667, 0.1788], ["Ga", 0.0, 0.5, 0.2203], ["Ga", 0.1667, 0.8333, 0.2203], ["Ga", 0.0, 0.0, 0.2203], ["Ga", 0.1667, 0.3333, 0.2203], ["Ga", 0.3333, 0.6667, 0.2203], ["Ga", 0.3333, 0.1667, 0.2203], ["Ga", 0.5, 0.5, 0.2203], ["Ga", 0.6667, 0.8333, 0.2203], ["Ga", 0.5, 0.0, 0.2203], ["Ga", 0.6667, 0.3333, 0.2203], ["Ga", 0.8333, 0.6667, 0.2203], ["Ga", 0.8333, 0.1667, 0.2203], ["N", 0.1667, 0.6667, 0.2339], ["N", 0.3333, 1.0, 0.2339], ["N", 0.1667, 0.1667, 0.2339], ["N", 0.3333, 0.5, 0.2339], ["N", 0.5, 0.8333, 0.2339], ["N", 0.5, 0.3333, 0.2339], ["N", 0.6667, 0.6667, 0.2339], ["N", 0.8333, 1.0, 0.2339], ["N", 0.6667, 0.1667, 0.2339], ["N", 0.8333, 0.5, 0.2339], ["N", 0.0, 0.8333, 0.2339], ["N", 1.0, 0.3333, 0.2339], ["H", 0.3333, 1.0, 0.2555], ["H", 0.1667, 0.1667, 0.2555], ["H", 0.3333, 0.5, 0.2555], ["H", 0.5, 0.8333, 0.2555], ["H", 0.6667, 0.6667, 0.2555], ["H", 0.6667, 0.1667, 0.2555], ["H", 0.8333, 0.5, 0.2555], ["H", 0.0, 0.8333, 0.2555], ["H", 1.0, 0.3333, 0.2555], ["O", 0.9886, 0.6629, 0.6948], ["O", 0.219, 0.6371, 0.862], ["O", 0.8341, 0.3025, 0.9118], ["O", 0.1796, 0.5219, 0.6845], ["O", 0.3505, 0.6726, 0.634], ["O", 0.2902, 0.3361, 0.9062], ["O", 0.1669, 0.4886, 0.9138], ["O", 0.8389, 0.1636, 0.9604], ["O", 0.538, 0.1359, 0.9131], ["Y", 0.8832, 0.4937, 0.8861], ["Sc", 0.8351, 0.9386, 0.8822], ["O", 0.9807, 0.0139, 0.635], ["Y", 0.6106, 0.5656, 0.8719], ["O", 0.9867, 0.1292, 0.9127], ["O", 0.5181, 0.6333, 0.9128], ["Sc", 0.0043, 0.3195, 0.9344], ["O", 0.8036, 0.6854, 0.7355], ["Sc", 0.8465, 0.9884, 0.942], ["Sc", 0.317, 0.9889, 0.6592], ["O", 0.9928, 0.4935, 0.6327], ["O", 0.3506, 0.8541, 0.6863], ["O", 0.3537, 0.8269, 0.9167], ["Sc", 0.2425, 0.4606, 0.8745], ["Sc", 0.5131, 0.2967, 0.7734], ["Sc", 0.3356, 0.4572, 0.813], ["O", 0.1967, 0.9871, 0.9116], ["O", 0.5826, 0.2076, 0.8069], ["O", 0.8229, 0.3058, 0.853], ["O", 0.7962, 0.3422, 0.6869], ["Sc", 0.3661, 0.0097, 0.9381], ["O", 0.8555, 0.8313, 0.9153], ["Sc", 0.6737, 0.6179, 0.7705], ["O", 0.6925, 0.4699, 0.7897], ["Y", 0.0013, 0.6735, 0.6497], ["Sc", 0.6615, 0.1753, 0.6573], ["O", 0.9865, 0.5786, 0.8045], ["O", 0.0796, 0.7842, 0.8451], ["O", 0.5266, 0.0157, 0.9617], ["Sc", 0.4903, 0.832, 0.6586], ["O", 0.1672, 0.3142, 0.9589], ["O", 0.1611, 0.9852, 0.6831], ["O", 0.3311, 0.1657, 0.6364], ["Sc", 0.8262, 0.0036, 0.6619], ["O", 0.3248, 0.1484, 0.959], ["O", 0.6784, 0.3703, 0.9624], ["Sc", 0.3272, 0.5144, 0.6604], ["O", 0.778, 0.5278, 0.8468], ["O", 0.692, 0.9573, 0.9065], ["O", 0.7486, 0.7716, 0.8553], ["Sc", 0.6829, 0.2171, 0.9433], ["O", 0.4997, 0.5039, 0.6349], ["Sc", 0.0206, 0.8267, 0.9349], ["O", 0.3523, 0.3407, 0.7807], ["O", 0.804, 0.8306, 0.6852], ["Sc", 0.4264, 0.715, 0.7736], ["O", 0.05, 0.6869, 0.9092], ["Y", 0.6627, 0.1141, 0.8803], ["Y", 0.3562, 0.4289, 0.735], ["Sc", 0.6757, 0.6779, 0.6512], ["O", 0.823, 0.1694, 0.6364], ["O", 0.4425, 0.1124, 0.7512], ["O", 0.9653, 0.5016, 0.7397], ["O", 0.1809, 0.8443, 0.6317], ["Y", 0.9881, 0.3519, 0.6669], ["O", 0.4843, 0.484, 0.9633], ["Sc", 0.1766, 0.6835, 0.8241], ["O", 0.3498, 0.6588, 0.9591], ["O", 0.1303, 0.8279, 0.7414], ["O", 0.8039, 0.0372, 0.8471], ["O", 0.6452, 0.3183, 0.6339], ["Sc", 0.7732, 0.3795, 0.815], ["O", 0.8765, 0.6892, 0.9632], ["Sc", 0.0478, 0.4739, 0.774], ["O", 0.5093, 0.6739, 0.6799], ["Y", 0.1852, 0.6652, 0.7175], ["O", 0.5301, 0.6354, 0.8009], ["O", 0.3046, 0.8704, 0.8035], ["O", 0.3835, 0.8322, 0.7453], ["Y", 0.155, 0.1617, 0.6627], ["O", 0.5274, 0.6541, 0.7444], ["Sc", 0.1762, 0.6541, 0.9377], ["O", 0.9791, 0.1592, 0.6839], ["Sc", 0.8174, 0.4981, 0.7135], ["O", 0.2519, 0.5792, 0.8004], ["Sc", 0.4997, 0.0054, 0.8163], ["O", 0.0179, 0.9962, 0.9601], ["O", 0.8276, 0.6729, 0.6305], ["Sc", 0.9027, 0.6954, 0.8236], ["O", 0.5758, 0.8955, 0.7973], ["Y", 0.2425, 0.8465, 0.8795], ["O", 0.4945, 0.9985, 0.6348], ["O", 0.6647, 0.8441, 0.6342], ["Sc", 0.2906, 0.9285, 0.7644], ["Sc", 0.6515, 0.6765, 0.7099], ["O", 0.491, 0.1485, 0.6826], ["O", 0.8166, 0.781, 0.7972], ["Sc", 0.5188, 0.8047, 0.9308], ["Sc", 0.1844, 0.1599, 0.9294], ["O", 0.5589, 0.4278, 0.7398], ["O", 0.0257, 0.4858, 0.9604], ["O", 0.7083, 0.5007, 0.9033], ["O", 0.1845, 0.8284, 0.9604], ["Y", 0.5074, 0.0154, 0.7149], ["O", 0.6688, 0.8259, 0.9605], ["O", 0.9072, 0.3056, 0.7966], ["O", 0.4116, 0.4918, 0.8521], ["O", 0.6493, 0.0041, 0.6826], ["O", 0.4663, 0.981, 0.8573], ["Sc", 0.3408, 0.4785, 0.9369], ["Sc", 0.6904, 0.8271, 0.8182], ["Y", 0.5116, 0.3463, 0.6654], ["O", 0.1696, 0.3471, 0.6368], ["O", 0.1388, 0.341, 0.8408], ["O", 0.3329, 0.3577, 0.6881], ["Y", 0.6812, 0.589, 0.9412], ["Sc", 0.9365, 0.2352, 0.833], ["O", 0.2313, 0.529, 0.7477], ["Y", 0.9953, 0.8505, 0.7124], ["O", 0.6773, 0.5427, 0.6842]]}, "structure_after_r2scan": {"lattice_angstrom": [[9.567, 5.524, 0.0], [-9.567, 5.524, 0.0], [0.0, 0.0, 47.159]], "sites_fractional": [["Ga", 0.9969, 0.4981, 0.5939], ["Ga", 0.1685, 0.838, 0.5928], ["Ga", 0.9948, 0.0013, 0.5965], ["Ga", 0.1639, 0.3356, 0.5968], ["Ga", 0.3309, 0.6684, 0.5951], ["Ga", 0.3318, 0.169, 0.5965], ["Ga", 0.495, 0.4999, 0.595], ["Ga", 0.6634, 0.8385, 0.5942], ["Ga", 0.4975, 0.0023, 0.5951], ["Ga", 0.6631, 0.3349, 0.5954], ["Ga", 0.8299, 0.6688, 0.5916], ["Ga", 0.8306, 0.1682, 0.5963], ["N", 0.1644, 0.6672, 0.581], ["N", 0.3343, 0.0059, 0.5811], ["N", 0.1646, 0.1685, 0.5828], ["N", 0.3294, 0.5003, 0.5817], ["N", 0.4966, 0.836, 0.5812], ["N", 0.4964, 0.3348, 0.5816], ["N", 0.6608, 0.6689, 0.5812], ["N", 0.8305, 0.003, 0.5815], ["N", 0.6653, 0.1684, 0.5818], ["N", 0.8299, 0.4999, 0.5808], ["N", 0.9994, 0.8379, 0.581], ["N", 0.9975, 0.3316, 0.5818], ["Ga", 0.1667, 0.6665, 0.5398], ["Ga", 0.3343, 0.0017, 0.5398], ["Ga", 0.1666, 0.1671, 0.5409], ["Ga", 0.3324, 0.4996, 0.5403], ["Ga", 0.4995, 0.8338, 0.5399], ["Ga", 0.4993, 0.3332, 0.5403], ["Ga", 0.665, 0.6668, 0.5397], ["Ga", 0.8334, 0.0009, 0.5402], ["Ga", 0.6669, 0.1668, 0.5404], ["Ga", 0.8327, 0.4992, 0.5397], ["Ga", 0.0004, 0.835, 0.5397], ["Ga", 0.9998, 0.3324, 0.5403], ["N", 0.0, 0.5, 0.5263], ["N", 0.1667, 0.8333, 0.5263], ["N", 0.0, 0.0, 0.5263], ["N", 0.1667, 0.3333, 0.5263], ["N", 0.3333, 0.6667, 0.5263], ["N", 0.3333, 0.1667, 0.5263], ["N", 0.5, 0.5, 0.5263], ["N", 0.6667, 0.8333, 0.5263], ["N", 0.5, 0.0, 0.5263], ["N", 0.6667, 0.3333, 0.5263], ["N", 0.8333, 0.6667, 0.5263], ["N", 0.8333, 0.1667, 0.5263], ["Ga", 0.0, 0.5, 0.4848], ["Ga", 0.1667, 0.8333, 0.4848], ["Ga", 0.0, 0.0, 0.4848], ["Ga", 0.1667, 0.3333, 0.4848], ["Ga", 0.3333, 0.6667, 0.4848], ["Ga", 0.3333, 0.1667, 0.4848], ["Ga", 0.5, 0.5, 0.4848], ["Ga", 0.6667, 0.8333, 0.4848], ["Ga", 0.5, 0.0, 0.4848], ["Ga", 0.6667, 0.3333, 0.4848], ["Ga", 0.8333, 0.6667, 0.4848], ["Ga", 0.8333, 0.1667, 0.4848], ["N", 0.1667, 0.6667, 0.4712], ["N", 0.3333, 1.0, 0.4712], ["N", 0.1667, 0.1667, 0.4712], ["N", 0.3333, 0.5, 0.4712], ["N", 0.5, 0.8333, 0.4712], ["N", 0.5, 0.3333, 0.4712], ["N", 0.6667, 0.6667, 0.4712], ["N", 0.8333, 1.0, 0.4712], ["N", 0.6667, 0.1667, 0.4712], ["N", 0.8333, 0.5, 0.4712], ["N", 0.0, 0.8333, 0.4712], ["N", 1.0, 0.3333, 0.4712], ["Ga", 0.1667, 0.6667, 0.4297], ["Ga", 0.3333, 1.0, 0.4297], ["Ga", 0.1667, 0.1667, 0.4297], ["Ga", 0.3333, 0.5, 0.4297], ["Ga", 0.5, 0.8333, 0.4297], ["Ga", 0.5, 0.3333, 0.4297], ["Ga", 0.6667, 0.6667, 0.4297], ["Ga", 0.8333, 1.0, 0.4297], ["Ga", 0.6667, 0.1667, 0.4297], ["Ga", 0.8333, 0.5, 0.4297], ["Ga", 0.0, 0.8333, 0.4297], ["Ga", 1.0, 0.3333, 0.4297], ["N", 0.0, 0.5, 0.4162], ["N", 0.1667, 0.8333, 0.4162], ["N", 0.0, 0.0, 0.4162], ["N", 0.1667, 0.3333, 0.4162], ["N", 0.3333, 0.6667, 0.4162], ["N", 0.3333, 0.1667, 0.4162], ["N", 0.5, 0.5, 0.4162], ["N", 0.6667, 0.8333, 0.4162], ["N", 0.5, 0.0, 0.4162], ["N", 0.6667, 0.3333, 0.4162], ["N", 0.8333, 0.6667, 0.4162], ["N", 0.8333, 0.1667, 0.4162], ["Ga", 0.0, 0.5, 0.3747], ["Ga", 0.1667, 0.8333, 0.3747], ["Ga", 0.0, 0.0, 0.3747], ["Ga", 0.1667, 0.3333, 0.3747], ["Ga", 0.3333, 0.6667, 0.3747], ["Ga", 0.3333, 0.1667, 0.3747], ["Ga", 0.5, 0.5, 0.3747], ["Ga", 0.6667, 0.8333, 0.3747], ["Ga", 0.5, 0.0, 0.3747], ["Ga", 0.6667, 0.3333, 0.3747], ["Ga", 0.8333, 0.6667, 0.3747], ["Ga", 0.8333, 0.1667, 0.3747], ["N", 0.1667, 0.6667, 0.3611], ["N", 0.3333, 1.0, 0.3611], ["N", 0.1667, 0.1667, 0.3611], ["N", 0.3333, 0.5, 0.3611], ["N", 0.5, 0.8333, 0.3611], ["N", 0.5, 0.3333, 0.3611], ["N", 0.6667, 0.6667, 0.3611], ["N", 0.8333, 1.0, 0.3611], ["N", 0.6667, 0.1667, 0.3611], ["N", 0.8333, 0.5, 0.3611], ["N", 0.0, 0.8333, 0.3611], ["N", 1.0, 0.3333, 0.3611], ["H", 0.3333, 1.0, 0.3395], ["H", 0.1667, 0.1667, 0.3395], ["H", 0.3333, 0.5, 0.3395], ["H", 0.5, 0.8333, 0.3395], ["H", 0.6667, 0.6667, 0.3395], ["H", 0.6667, 0.1667, 0.3395], ["H", 0.8333, 0.5, 0.3395], ["H", 0.0, 0.8333, 0.3395], ["H", 1.0, 0.3333, 0.3395], ["Ga", 0.0014, 0.4962, 0.9992], ["Ga", 0.1709, 0.8324, 0.0], ["Ga", 0.0072, 0.9991, 0.9999], ["Ga", 0.1668, 0.3289, 0.9988], ["Ga", 0.3358, 0.6639, 0.9994], ["Ga", 0.3355, 0.1662, 0.9981], ["Ga", 0.4972, 0.4942, 0.0013], ["Ga", 0.6666, 0.8283, 0.0001], ["Ga", 0.5045, 0.9986, 0.0003], ["Ga", 0.6687, 0.3383, 0.0011], ["Ga", 0.8431, 0.6681, 0.0013], ["Ga", 0.8354, 0.1658, 0.0008], ["N", 0.1694, 0.6646, 0.013], ["N", 0.3375, 0.0001, 0.013], ["N", 0.1701, 0.1662, 0.0133], ["N", 0.3308, 0.4968, 0.0135], ["N", 0.5016, 0.8302, 0.0135], ["N", 0.4982, 0.3295, 0.0142], ["N", 0.6695, 0.6631, 0.0132], ["N", 0.836, 0.997, 0.0126], ["N", 0.6696, 0.1676, 0.0136], ["N", 0.8395, 0.5007, 0.0143], ["N", 0.0074, 0.8357, 0.0144], ["N", 0.0024, 0.3305, 0.0135], ["Ga", 0.1669, 0.6664, 0.0545], ["Ga", 0.3338, 0.0005, 0.0545], ["Ga", 0.1676, 0.1671, 0.0546], ["Ga", 0.3323, 0.4994, 0.0549], ["Ga", 0.4998, 0.8328, 0.0549], ["Ga", 0.4991, 0.3321, 0.0552], ["Ga", 0.6671, 0.6661, 0.0549], ["Ga", 0.8339, 0.9996, 0.0547], ["Ga", 0.6669, 0.1668, 0.055], ["Ga", 0.8346, 0.5001, 0.0552], ["Ga", 0.0014, 0.8341, 0.0553], ["Ga", 0.0008, 0.3334, 0.0548], ["N", 0.0, 0.5, 0.0686], ["N", 0.1667, 0.8333, 0.0686], ["N", 0.0, 0.0, 0.0686], ["N", 0.1667, 0.3333, 0.0686], ["N", 0.3333, 0.6667, 0.0686], ["N", 0.3333, 0.1667, 0.0686], ["N", 0.5, 0.5, 0.0686], ["N", 0.6667, 0.8333, 0.0686], ["N", 0.5, 0.0, 0.0686], ["N", 0.6667, 0.3333, 0.0686], ["N", 0.8333, 0.6667, 0.0686], ["N", 0.8333, 0.1667, 0.0686], ["Ga", 0.0, 0.5, 0.1101], ["Ga", 0.1667, 0.8333, 0.1101], ["Ga", 0.0, 0.0, 0.1101], ["Ga", 0.1667, 0.3333, 0.1101], ["Ga", 0.3333, 0.6667, 0.1101], ["Ga", 0.3333, 0.1667, 0.1101], ["Ga", 0.5, 0.5, 0.1101], ["Ga", 0.6667, 0.8333, 0.1101], ["Ga", 0.5, 0.0, 0.1101], ["Ga", 0.6667, 0.3333, 0.1101], ["Ga", 0.8333, 0.6667, 0.1101], ["Ga", 0.8333, 0.1667, 0.1101], ["N", 0.1667, 0.6667, 0.1237], ["N", 0.3333, 1.0, 0.1237], ["N", 0.1667, 0.1667, 0.1237], ["N", 0.3333, 0.5, 0.1237], ["N", 0.5, 0.8333, 0.1237], ["N", 0.5, 0.3333, 0.1237], ["N", 0.6667, 0.6667, 0.1237], ["N", 0.8333, 1.0, 0.1237], ["N", 0.6667, 0.1667, 0.1237], ["N", 0.8333, 0.5, 0.1237], ["N", 0.0, 0.8333, 0.1237], ["N", 1.0, 0.3333, 0.1237], ["Ga", 0.1667, 0.6667, 0.1652], ["Ga", 0.3333, 1.0, 0.1652], ["Ga", 0.1667, 0.1667, 0.1652], ["Ga", 0.3333, 0.5, 0.1652], ["Ga", 0.5, 0.8333, 0.1652], ["Ga", 0.5, 0.3333, 0.1652], ["Ga", 0.6667, 0.6667, 0.1652], ["Ga", 0.8333, 1.0, 0.1652], ["Ga", 0.6667, 0.1667, 0.1652], ["Ga", 0.8333, 0.5, 0.1652], ["Ga", 0.0, 0.8333, 0.1652], ["Ga", 1.0, 0.3333, 0.1652], ["N", 0.0, 0.5, 0.1788], ["N", 0.1667, 0.8333, 0.1788], ["N", 0.0, 0.0, 0.1788], ["N", 0.1667, 0.3333, 0.1788], ["N", 0.3333, 0.6667, 0.1788], ["N", 0.3333, 0.1667, 0.1788], ["N", 0.5, 0.5, 0.1788], ["N", 0.6667, 0.8333, 0.1788], ["N", 0.5, 0.0, 0.1788], ["N", 0.6667, 0.3333, 0.1788], ["N", 0.8333, 0.6667, 0.1788], ["N", 0.8333, 0.1667, 0.1788], ["Ga", 0.0, 0.5, 0.2203], ["Ga", 0.1667, 0.8333, 0.2203], ["Ga", 0.0, 0.0, 0.2203], ["Ga", 0.1667, 0.3333, 0.2203], ["Ga", 0.3333, 0.6667, 0.2203], ["Ga", 0.3333, 0.1667, 0.2203], ["Ga", 0.5, 0.5, 0.2203], ["Ga", 0.6667, 0.8333, 0.2203], ["Ga", 0.5, 0.0, 0.2203], ["Ga", 0.6667, 0.3333, 0.2203], ["Ga", 0.8333, 0.6667, 0.2203], ["Ga", 0.8333, 0.1667, 0.2203], ["N", 0.1667, 0.6667, 0.2339], ["N", 0.3333, 1.0, 0.2339], ["N", 0.1667, 0.1667, 0.2339], ["N", 0.3333, 0.5, 0.2339], ["N", 0.5, 0.8333, 0.2339], ["N", 0.5, 0.3333, 0.2339], ["N", 0.6667, 0.6667, 0.2339], ["N", 0.8333, 1.0, 0.2339], ["N", 0.6667, 0.1667, 0.2339], ["N", 0.8333, 0.5, 0.2339], ["N", 0.0, 0.8333, 0.2339], ["N", 1.0, 0.3333, 0.2339], ["H", 0.3333, 1.0, 0.2555], ["H", 0.1667, 0.1667, 0.2555], ["H", 0.3333, 0.5, 0.2555], ["H", 0.5, 0.8333, 0.2555], ["H", 0.6667, 0.6667, 0.2555], ["H", 0.6667, 0.1667, 0.2555], ["H", 0.8333, 0.5, 0.2555], ["H", 0.0, 0.8333, 0.2555], ["H", 1.0, 0.3333, 0.2555], ["O", 0.983, 0.664, 0.6952], ["O", 0.209, 0.6382, 0.8619], ["O", 0.8266, 0.3022, 0.9115], ["O", 0.1757, 0.5238, 0.6846], ["O", 0.3484, 0.6735, 0.6337], ["O", 0.2851, 0.3395, 0.906], ["O", 0.1594, 0.4897, 0.9139], ["O", 0.8347, 0.1634, 0.9607], ["O", 0.5277, 0.1323, 0.9129], ["Y", 0.8705, 0.4955, 0.8869], ["Sc", 0.821, 0.9374, 0.8824], ["O", 0.9778, 0.0161, 0.6348], ["Y", 0.595, 0.5603, 0.872], ["O", 0.9819, 0.132, 0.9132], ["O", 0.5078, 0.6408, 0.9126], ["Sc", 0.9978, 0.3212, 0.9344], ["O", 0.7965, 0.6872, 0.7356], ["Sc", 0.8428, 0.9921, 0.9421], ["Sc", 0.3121, 0.9891, 0.6592], ["O", 0.9896, 0.495, 0.6327], ["O", 0.3463, 0.8544, 0.6862], ["O", 0.3423, 0.8258, 0.9166], ["Sc", 0.2312, 0.4639, 0.8743], ["Sc", 0.5028, 0.2973, 0.773], ["Sc", 0.3214, 0.4565, 0.8129], ["O", 0.1897, 0.9879, 0.9119], ["O", 0.5687, 0.2072, 0.8069], ["O", 0.8113, 0.3059, 0.8528], ["O", 0.7925, 0.3448, 0.6867], ["Sc", 0.3577, 0.0099, 0.9381], ["O", 0.8478, 0.8345, 0.9155], ["Sc", 0.6631, 0.618, 0.7705], ["O", 0.6831, 0.4697, 0.7893], ["Y", 0.9974, 0.6736, 0.6503], ["Sc", 0.6578, 0.1761, 0.6574], ["O", 0.9743, 0.5777, 0.8046], ["O", 0.0628, 0.7782, 0.8459], ["O", 0.5183, 0.0027, 0.9609], ["Sc", 0.4864, 0.8326, 0.6586], ["O", 0.1637, 0.3159, 0.9589], ["O", 0.156, 0.9852, 0.683], ["O", 0.3277, 0.1659, 0.6364], ["Sc", 0.823, 0.005, 0.662], ["O", 0.319, 0.1482, 0.9592], ["O", 0.6714, 0.3537, 0.963], ["Sc", 0.323, 0.515, 0.6603], ["O", 0.7615, 0.5236, 0.847], ["O", 0.6851, 0.9629, 0.9073], ["O", 0.7275, 0.769, 0.8563], ["Sc", 0.6761, 0.2076, 0.9431], ["O", 0.497, 0.5045, 0.6349], ["Sc", 0.0144, 0.8276, 0.9352], ["O", 0.3425, 0.3423, 0.7799], ["O", 0.7989, 0.8309, 0.685], ["Sc", 0.4149, 0.7117, 0.7732], ["O", 0.0418, 0.6873, 0.9094], ["Y", 0.653, 0.1146, 0.88], ["Y", 0.3473, 0.4292, 0.7346], ["Sc", 0.6729, 0.6786, 0.6515], ["O", 0.8201, 0.1707, 0.6363], ["O", 0.4353, 0.1135, 0.7507], ["O", 0.9587, 0.5027, 0.7399], ["O", 0.1764, 0.8435, 0.6317], ["Y", 0.9843, 0.353, 0.6669], ["O", 0.483, 0.4903, 0.9627], ["Sc", 0.1645, 0.6848, 0.8243], ["O", 0.3428, 0.6609, 0.9593], ["O", 0.1229, 0.8295, 0.7414], ["O", 0.7933, 0.0381, 0.8477], ["O", 0.6407, 0.3181, 0.6338], ["Sc", 0.7594, 0.3772, 0.8151], ["O", 0.8689, 0.6894, 0.9629], ["Sc", 0.038, 0.4751, 0.7745], ["O", 0.5053, 0.6744, 0.6796], ["Y", 0.1787, 0.6659, 0.7177], ["O", 0.5168, 0.6324, 0.8004], ["O", 0.2893, 0.8744, 0.804], ["O", 0.3744, 0.8326, 0.7454], ["Y", 0.1515, 0.1629, 0.6626], ["O", 0.5201, 0.6554, 0.7441], ["Sc", 0.1678, 0.6538, 0.9379], ["O", 0.9761, 0.1606, 0.684], ["Sc", 0.8119, 0.4995, 0.7136], ["O", 0.2397, 0.5812, 0.8002], ["Sc", 0.4857, 0.0045, 0.8165], ["O", 0.0127, 0.9974, 0.96], ["O", 0.826, 0.6756, 0.6306], ["Sc", 0.8885, 0.6903, 0.8236], ["O", 0.5595, 0.8914, 0.7978], ["Y", 0.2316, 0.8464, 0.8798], ["O", 0.4912, 0.9989, 0.6347], ["O", 0.662, 0.8448, 0.6342], ["Sc", 0.2833, 0.93, 0.7642], ["Sc", 0.6449, 0.6765, 0.7099], ["O", 0.4868, 0.1483, 0.6825], ["O", 0.8027, 0.7787, 0.7978], ["Sc", 0.5093, 0.8139, 0.9321], ["Sc", 0.1796, 0.1634, 0.9295], ["O", 0.5504, 0.4295, 0.7394], ["O", 0.0206, 0.4858, 0.9607], ["O", 0.7027, 0.5126, 0.9041], ["O", 0.177, 0.8282, 0.9605], ["Y", 0.5015, 0.015, 0.7149], ["O", 0.6655, 0.8243, 0.9603], ["O", 0.8944, 0.3054, 0.7963], ["O", 0.3983, 0.494, 0.8517], ["O", 0.6456, 0.0056, 0.6825], ["O", 0.4554, 0.9797, 0.8573], ["Sc", 0.3362, 0.4828, 0.9368], ["Sc", 0.6733, 0.8218, 0.8187], ["Y", 0.5079, 0.3469, 0.6656], ["O", 0.1662, 0.348, 0.6366], ["O", 0.1267, 0.3443, 0.8404], ["O", 0.328, 0.3577, 0.6877], ["Y", 0.6765, 0.6167, 0.9402], ["Sc", 0.9241, 0.2352, 0.8328], ["O", 0.2257, 0.5313, 0.7478], ["Y", 0.9884, 0.8517, 0.7124], ["O", 0.6737, 0.5439, 0.6842]]}, "definitions": "The barrier for holes is the channel's valence edge less the insulator's, and that for electrons is the insulator's conduction edge less the channel's. By our own rule, the glass's valence edge passes over one filled level for every 20 anions, which in oxides usually puts it 0.2 to 0.7 eV under the highest, and with nitrogen can put it further. Its conduction edge passes over up to as many empty levels that are spread over fewer than ten atoms.", "run_times": ["r²SCAN and HSE06 on the channel's crystal (4 atoms): 11 s on 16 vCPUs (Intel Xeon).", "melt, quench and vibrations of the glass with PET-MAD, 6 runs (100 atoms): 2,417 to 2,823 s each on 4 vCPUs (AMD EPYC).", "r²SCAN relaxation of the glass in the DFT code, 6 runs (100 atoms): 148 to 355 s each on 16 vCPUs (AMD EPYC, Intel Xeon).", "levels of the glass in the DFT code, once with HSE06 and twice with dielectric-dependent PBE0, 6 runs (100 atoms): 226 to 537 s each on 16 vCPUs (AMD EPYC, Intel Xeon).", "melt and quench of the insulator on the channel with PET-MAD, 10 runs (287 atoms): 957 to 1,281 s each on 16 vCPUs (AMD EPYC, Intel Xeon).", "r²SCAN relaxation of the stack in the DFT code, 10 runs (377 atoms): 318 to 1,004 s each on 16 vCPUs (AMD EPYC, Intel Xeon)."]}